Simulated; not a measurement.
{"formula": "LaIrCuZn", "space_group": "R3m", "property": "relaxed structure and formation energy", "method": {"name": "r²SCAN", "program": "our DFT code", "known_error": "On alloys and other crystals with few anions or none in our tests, it missed measured formation enthalpies by 0.05 eV per atom and volumes by 1.5% on average. Its competing phases and elements may have used any of our builds. Put on one zero, their energies agreed within 0.13 meV per atom in nine of ten, but about one magnetic run in fifty ended in another state."}, "notes": ["A learned potential took the relaxation's first steps, and DFT finished it. No distortion of lower symmetry was looked for, except any that an order of spins or orbitals brings, so the crystal may be unstable against one.", "The values with spin–orbit coupling rest on a further run, with no atom moved. All the others leave it out. In our tests on six compounds, our DFT code and VASP differed by 0.01 eV per atom on average in the coupling's effect on the formation energy.", "The hull is built from a list of measured and predicted phases of these elements, in the same method. Most of those were relaxed by a learned potential and then loosely by DFT, which in a few left the potential's cell as it was.", "In our tests the cohesive energies of 22 transition metals missed by 0.4 eV per atom on average, and a compound carries its elements' errors in proportion.", "The states at the Fermi level are averaged over about 0.1 eV.", "The formation energy is relative to double hcp La, fcc Ir, fcc Cu and hcp Zn.", "Our list of phases has no other structure of this formula, so none was compared."], "values": {"formation_energy_eV_per_atom": -0.442, "energy_above_hull_meV_per_atom": 73, "cohesive_energy_eV_per_atom": 4.55, "band_gap_eV": 0.0, "states_at_fermi_level_per_eV_per_atom": 0.53, "unenhanced_sommerfeld_coefficient_mJ_per_K2_per_mol_of_atoms": 1.25, "density_g_per_cm3": 9.62, "volume_Å3_per_atom": 19.86, "magnetic_order": "none", "formation_energy_with_spin_orbit_eV_per_atom": -0.429, "band_gap_with_spin_orbit_eV": 0.0, "states_at_fermi_level_with_spin_orbit_per_eV_per_atom": 0.57, "dimensions_of_bonding": 3, "is_polar": true, "nearest_neighbours_Å": {"Ir–Zn": 2.52, "Cu–Zn": 2.56, "La–Cu": 2.87}, "neighbours": {"La": "4 Cu (1 at 2.87 and 3 at 3.23 Å), 4 Ir (1 at 3.01 and 3 at 3.14 Å) and 6 Zn (3 at 3.38 and 3 at 3.62 Å)", "Ir": "3 Zn at 2.52 Å, 3 Cu at 2.67 Å and 4 La (1 at 3.01 and 3 at 3.14 Å)", "Cu": "3 Zn at 2.56 Å, 3 Ir at 2.67 Å and 4 La (1 at 2.87 and 3 at 3.23 Å)", "Zn": "3 Ir at 2.52 Å, 3 Cu at 2.56 Å and 6 La (3 at 3.38 and 3 at 3.62 Å) [distorted icosahedron]"}, "lowest_mixture_of_other_formulas": [{"formula": "LaIrZn", "space_group": "Pnma", "share_of_atoms": 0.5, "formation_energy_eV_per_atom": -0.681, "structure_is_by_analogy": true}, {"formula": "LaIrCu4", "space_group": "Cmmm", "share_of_atoms": 0.333, "formation_energy_eV_per_atom": -0.301, "structure_is_by_analogy": true}, {"formula": "LaCu2Zn3", "space_group": "P6/mmm", "share_of_atoms": 0.083, "formation_energy_eV_per_atom": -0.313, "structure_is_by_analogy": true}, {"formula": "LaIr2Zn3", "space_group": "P6/mmm", "share_of_atoms": 0.083, "formation_energy_eV_per_atom": -0.569, "structure_is_from": "Alexandria"}], "energy_above_that_mixture_meV_per_atom": 73}, "structure": {"cell": {"a": 4.32, "c": 14.748}, "sites": [["La", "3a", 0, 0, 0], ["Ir", "3a", 0, 0, 0.2044], ["Cu", "3a", 0, 0, 0.8057], ["Zn", "3a", 0, 0, 0.5116]], "relaxed_in": "r²SCAN", "before_relaxation": {"source": "a calculated one from the Alexandria database", "space_group": "R3m", "cell": {"a": 4.362, "c": 14.715}, "sites": [["La", "3a", 0, 0, 0], ["Ir", "3a", 0, 0, 0.2056], ["Cu", "3a", 0, 0, 0.803], ["Zn", "3a", 0, 0, 0.5104]]}}, "notes_on_the_results": {"notes": ["No lower state came from starting with parallel or opposed spins."]}, "run_times": {"relaxation_and_ground_state": ["The learned potential PET-MAD, first guess at the structure, which DFT may not use (4 atoms): 15 s on 4 vCPUs (AMD EPYC).", "Our DFT code, r²SCAN single point, 8 runs: from 7 s (4 atoms, 8×8×8 k-mesh, light settings) to 36 s (8 atoms, 224 k-points, spin-polarised, light settings) on 4 vCPUs (AMD EPYC), summing to 2.0 min.", "Our DFT code, r²SCAN single point (8 atoms, 256 k-points, spin-polarised, light settings): 16 s on 16 vCPUs (AMD EPYC).", "Our DFT code, r²SCAN relaxation (4 atoms, 675 k-points, 6 steps): 22 s on 4 vCPUs (AMD EPYC).", "Our DFT code, r²SCAN relaxation (4 atoms, 2,700 k-points, 6 steps): 19 s on 16 vCPUs (AMD EPYC).", "Our DFT code, r²SCAN single point with band energies (4 atoms, 675 k-points, bands at 292 k-points): 21 s on 4 vCPUs (AMD EPYC).", "Our DFT code, r²SCAN single point with density of states (4 atoms, 1,960 k-points): 27 s on 4 vCPUs (AMD EPYC).", "Our DFT code, r²SCAN+SOC single point with density of states (4 atoms, 1,960 k-points): 25 s on 16 vCPUs (AMD EPYC).", "Together these used 30 vCPU-minutes."]}}